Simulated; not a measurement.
{"material": "amorphous In₅₆Sn₄₄ oxide", "family": "amorphous oxide semiconductors", "design": {"base": "Sn", "second": "In", "second_percent": 56, "third": null, "third_percent": 0, "fourth": null, "fourth_percent": 0}, "nominal_atomic_percent": {"In": 20.59, "O": 63.24, "Sn": 16.18}, "method": "One cell of this glass, which learned potentials quenched from the melt and DFT then relaxed. One cell's values scatter about the glass's. Springs kept the hot anions from pairing. So fast a quench leaves more disorder than a real glass has, and the composition may really crystallise or unmix. VASP then calculated the cells in r²SCAN+rVV10 at one k-point, without spin. A cell counts as relaxed if no force is over 0.15 eV/Å. A learned potential proposes how the ions follow a strain or a field, and directions in which it slides are pinned. That can leave one cell's modulus a fifth too high. The moduli are Voigt's averages, an upper bound. Neighbours are counted within 1.32 times the cation's usual distance to its three nearest anions, and their means are over the cations. The mean bond length averages each kind of bond's median. The formation energy is from the elements' crystals and molecules, whose runs had their own cutoff and k-meshes, with no correction. The electrons' responses are plain r²SCAN's. The spectrum is of independent electrons on a finer mesh, with the empty bands raised by HSE06's shift. Tauc's line is fitted where α is 30,000 to 200,000 per cm, and no gap is given where it ends well below the cells' lowest transitions. The index is at 633 nm, from ε∞ in a finite field, with that spectrum's dispersion.", "check_against_measurements": {"summary": "Against measurements on dense films and bulk glasses of oxides and oxynitrides, this method's mean error, and its root-mean-square error in a change, were: density 1% low and 5% (45 cases); Young's modulus 18% low and 21% (29 cases); index 1% high and 3% (34 cases); dielectric constant κ 3% low and 37% (76 cases); Tauc gap 13% low and 23% (31 cases, and 1 with no value). Over amorphous materials of all sorts, they were 1% high and 2% for 50 bond lengths, and 1% high and 13% for 53 coordination numbers. No formation energy or thermal conductivity was compared.", "properties": {"density": {"bar": "met", "least_change_taken_as_resolved": "12%"}, "Young's modulus": {"bar": "missed, with an error in a change of 21% (23% among films), against a bar of 11% and 64% for predicting no change", "least_change_taken_as_resolved": "26%"}, "refractive index": {"bar": "missed, with an error in a change of 4.1% among films, against a bar of 3.5% and 19% for predicting no change", "least_change_taken_as_resolved": "7%"}, "dielectric constant κ": {"bar": "missed, with an error in a change of 37% (45% among films), against a bar of 15% and 90% for predicting no change", "least_change_taken_as_resolved": "57%"}, "mean bond length": {"bar": "missed, with an error in a change of 2.7% among films, against a bar of 2% and 22% for predicting no change", "least_change_taken_as_resolved": "4%"}, "mean coordination number": {"bar": "missed, with an error in a change of 13% (15% among films), against a bar of 10% and 69% for predicting no change", "least_change_taken_as_resolved": "17%"}}}, "atoms_in_the_cell": {"In": 20, "O": 62, "Sn": 16}, "density_g_per_cm3": 6.632, "youngs_modulus_gpa": 125.514, "mean_coordination": 5.861, "mean_bond_length_angstrom": 2.123, "formation_energy_ev_per_atom": -1.773, "bulk_modulus_gpa": 119.276, "shear_modulus_gpa": 47.377, "failures": [], "structure_from_the_learned_potential": {"cubic_cell_side_angstrom": 10.919, "positions_angstrom": {"In": [[3.099, 4.804, 3.948], [2.398, 3.291, 7.15], [7.895, 9.827, 0.794], [8.069, 1.882, 2.732], [0.058, 4.792, 1.427], [6.065, 3.007, 5.596], [7.796, 5.038, 3.261], [0.216, 5.673, 5.182], [9.905, 10.822, 4.567], [7.876, 4.459, 10.155], [0.089, 2.8, 3.83], [0.273, 10.639, 1.525], [6.585, 10.188, 5.27], [5.111, 6.784, 5.352], [10.229, 8.279, 6.581], [10.171, 7.512, 0.262], [2.526, 7.892, 0.458], [5.043, 6.425, 9.285], [0.376, 5.147, 9.067], [5.226, 7.884, 2.536]], "O": [[3.851, 10.25, 7.5], [9.422, 3.726, 2.656], [1.284, 3.244, 0.555], [7.332, 7.086, 3.079], [5.374, 1.028, 5.204], [9.937, 6.519, 2.115], [8.224, 7.946, 10.616], [6.345, 5.218, 5.65], [9.414, 9.259, 2.025], [8.153, 10.453, 9.666], [10.793, 10.374, 6.619], [10.134, 1.151, 2.69], [5.47, 0.382, 9.738], [0.607, 3.834, 5.973], [7.894, 0.374, 4.166], [1.059, 6.272, 10.888], [4.52, 2.148, 0.512], [2.061, 2.201, 3.514], [2.94, 10.232, 4.966], [9.914, 8.772, 8.646], [9.086, 1.336, 8.021], [6.997, 4.793, 1.157], [4.89, 5.877, 3.258], [0.42, 6.549, 7.254], [4.477, 6.781, 7.294], [0.701, 10.027, 3.534], [4.572, 6.842, 0.606], [3.023, 2.351, 9.0], [5.874, 8.374, 9.25], [0.484, 2.963, 8.514], [2.392, 5.105, 8.22], [6.745, 3.273, 3.586], [6.92, 5.568, 8.683], [6.065, 9.506, 1.689], [3.842, 3.425, 5.373], [3.087, 7.835, 9.226], [3.826, 9.739, 0.217], [7.135, 10.184, 7.327], [9.769, 5.069, 10.6], [0.156, 7.622, 4.499], [2.993, 8.058, 2.598], [8.213, 7.425, 7.135], [2.002, 0.728, 0.678], [10.447, 0.781, 10.562], [3.487, 4.099, 2.033], [5.402, 8.63, 4.575], [10.072, 1.821, 5.349], [1.751, 8.575, 6.427], [2.776, 6.542, 5.179], [7.13, 0.866, 1.179], [0.733, 8.963, 0.374], [7.996, 3.399, 6.412], [4.782, 4.536, 10.184], [9.485, 4.674, 7.973], [7.028, 2.594, 9.821], [8.865, 8.989, 5.031], [5.671, 2.191, 7.654], [4.071, 0.889, 2.639], [2.222, 1.469, 6.19], [9.038, 5.811, 4.995], [1.034, 4.764, 3.397], [1.284, 0.102, 8.733]], "Sn": [[4.941, 2.623, 9.519], [9.174, 7.795, 3.454], [7.126, 0.967, 8.516], [5.051, 4.99, 1.265], [5.159, 0.262, 1.037], [10.181, 10.733, 8.811], [1.265, 1.774, 9.997], [7.787, 8.588, 8.711], [7.937, 5.43, 6.858], [1.975, 8.619, 4.214], [2.486, 6.947, 7.368], [4.304, 9.615, 9.232], [2.804, 2.261, 1.646], [3.507, 1.209, 4.601], [1.992, 10.541, 6.869], [9.887, 2.901, 7.0]]}}, "structure_relaxed_by_dft": {"cubic_cell_side_angstrom": 10.911, "positions_angstrom": {"In": [[3.095, 4.769, 3.944], [2.425, 3.282, 7.138], [7.863, 9.806, 0.786], [8.047, 1.893, 2.721], [0.063, 4.826, 1.428], [6.077, 2.963, 5.585], [7.741, 5.029, 3.306], [0.246, 5.681, 5.183], [9.877, 10.818, 4.566], [7.888, 4.448, 10.143], [0.077, 2.819, 3.821], [0.237, 10.643, 1.52], [6.581, 10.168, 5.265], [5.088, 6.747, 5.345], [10.192, 8.255, 6.587], [10.173, 7.507, 0.153], [2.511, 7.895, 0.45], [5.042, 6.412, 9.27], [0.402, 5.125, 9.054], [5.215, 7.861, 2.531]], "O": [[3.859, 10.262, 7.484], [9.399, 3.772, 2.667], [1.271, 3.255, 0.551], [7.349, 7.073, 3.049], [5.353, 0.999, 5.208], [10.027, 6.61, 2.066], [8.186, 7.914, 10.614], [6.357, 5.197, 5.633], [9.362, 9.334, 2.069], [8.154, 10.442, 9.663], [10.769, 10.336, 6.647], [10.11, 1.183, 2.687], [5.478, 0.376, 9.723], [0.631, 3.85, 5.982], [7.879, 0.483, 4.263], [1.09, 6.271, 10.845], [4.508, 2.142, 0.507], [2.063, 2.233, 3.516], [2.93, 10.226, 4.949], [9.923, 8.74, 8.691], [9.088, 1.33, 8.011], [6.993, 4.772, 1.153], [4.901, 5.854, 3.259], [0.419, 6.546, 7.279], [4.477, 6.791, 7.289], [0.681, 10.019, 3.524], [4.562, 6.831, 0.595], [3.032, 2.333, 8.994], [5.857, 8.369, 9.24], [0.494, 2.95, 8.506], [2.414, 5.091, 8.209], [6.687, 3.26, 3.563], [6.916, 5.553, 8.668], [6.037, 9.484, 1.687], [3.858, 3.408, 5.369], [3.06, 7.855, 9.207], [3.798, 9.748, 0.214], [7.132, 10.161, 7.327], [9.77, 5.1, 10.587], [0.143, 7.634, 4.515], [2.973, 8.031, 2.598], [8.221, 7.408, 7.153], [1.981, 0.733, 0.692], [10.432, 0.799, 10.542], [3.474, 4.103, 2.014], [5.403, 8.6, 4.568], [10.181, 1.787, 5.382], [1.767, 8.563, 6.419], [2.745, 6.492, 5.193], [7.099, 0.855, 1.198], [0.717, 8.976, 0.361], [8.016, 3.375, 6.372], [4.776, 4.523, 10.163], [9.479, 4.653, 7.98], [7.038, 2.583, 9.814], [8.823, 8.985, 5.015], [5.686, 2.197, 7.64], [4.058, 0.892, 2.643], [2.214, 1.463, 6.192], [9.047, 5.803, 5.012], [1.034, 4.777, 3.384], [1.304, 0.085, 8.741]], "Sn": [[4.95, 2.607, 9.509], [9.182, 7.804, 3.424], [7.134, 0.96, 8.508], [5.047, 4.977, 1.25], [5.135, 0.256, 1.043], [10.186, 10.714, 8.803], [1.271, 1.772, 9.988], [7.773, 8.582, 8.712], [7.942, 5.413, 6.852], [1.957, 8.622, 4.208], [2.482, 6.938, 7.369], [4.29, 9.614, 9.22], [2.794, 2.267, 1.643], [3.494, 1.211, 4.6], [1.99, 10.526, 6.867], [9.897, 2.893, 6.995]]}}, "run_times": ["melt and quench on the learned potential PET-MAD-S 1.6, 3 runs (98 atoms): 7,139 to 14,833 s each on 4 vCPUs (Intel Xeon).", "r²SCAN+rVV10 relaxation in VASP, 6 runs (98 to 103 atoms): 444 to 2,503 s each on 16 vCPUs (AMD EPYC, Intel Xeon).", "r²SCAN response to a field in VASP, 4 runs (98 to 103 atoms): 1,370 to 4,574 s each on 16 vCPUs (AMD EPYC, Intel Xeon).", "r²SCAN+rVV10 force constants in VASP, 4 runs (98 to 103 atoms): 835 to 1,515 s each on 16 vCPUs (AMD EPYC, Intel Xeon).", "r²SCAN+rVV10 elastic constants in VASP, 6 runs (98 to 103 atoms): 1,243 to 1,827 s each on 16 vCPUs (AMD EPYC, Intel Xeon).", "HSE06 levels in VASP, 4 runs (98 to 103 atoms): 291 to 472 s each on 16 vCPUs (AMD EPYC, Intel Xeon).", "r²SCAN optical spectrum in VASP, 4 runs (98 to 103 atoms): 1,121 to 1,787 s each on 16 vCPUs (AMD EPYC, Intel Xeon).", "melt and quench on the learned potential PET-MAD-S 1.6 (with VASP's single points, to correct its pressure), 3 runs (98 to 103 atoms): 2,922 to 6,002 s each on 16 vCPUs (AMD EPYC, Intel Xeon)."]}